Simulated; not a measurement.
{"formula": "Cu3TaS4", "space_group": "P-43m", "property": "point defect", "of": {"defect": "Ti on Ta's site"}, "method": {"name": "HSE06 supercell at one k-point, with the atoms held where r²SCAN left them after a search in PBEsol, and corrected for its size", "program": "VASP 6.6.1, with our DFT code for the band gap and the permittivities, and pydefect 0.10.1 for the correction"}, "notes": ["Where Ti has a partly filled d or f shell, its levels are less sure, since its structures and spins come from semilocal functionals, and a hybrid too can misplace such a shell.", "Only the nearest neighbours are listed, so longer bonds may be left out.", "The remaining notes are on the crystal's structure and ground state.", "r²SCAN puts Cu's and Ag's filled d levels too high, so such a compound's gap is typically 0.6 to 1.1 eV too narrow, and can close."], "caution": "Some of these results are doubtful; see the notes after them.", "values": {"host_band_gap_eV": 2.92, "stable_charges": [0, -1], "transition_levels": [{"charges": "0/-1", "above_valence_band_eV": 0.52, "below_conduction_band_eV": 2.4}]}, "structure": {"cell": {"a": 5.493}, "sites": [["Cu", "3c", 0, 0.5, 0.5], ["Ta", "1b", 0.5, 0.5, 0.5], ["S", "4e", 0.2576, 0.2576, 0.2576]], "relaxed_in": "r²SCAN", "starting_structure": "a calculated one from the Materials Project"}, "ground_state": {"method": "r²SCAN", "program": "our DFT code", "energy_above_hull_meV_per_atom": 0, "magnetic_order": "none"}, "notes_on_the_results": {"notes": ["Charges from +3 to −1 were calculated, in a supercell of 48 atoms whose images lie 9.5 Å apart. There, at one mean-value k-point, away from Γ, VASP relaxed 15 defect structures with PBEsol, and then, with r²SCAN, the best at each charge that the defect held. A relaxation stops, often at its first step in the second functional, once it is predicted to gain under 4 meV more in the first or 8 meV in the second, and that gain is counted. One that runs out of steps may have up to 50 meV left. The size correction (after Kumagai and Oba) uses a static permittivity of 6.1.", "VASP then ran HSE06 on three of the defect's structures and on the perfect cell, with the atoms held. Those are the states that were stable in r²SCAN or might become so, with any other spin that lay lowest in PBEsol but that neither of the two could hold, and the hybrid hasn't tested any other charge. The valence-band top is the perfect cell's highest level, moved by r²SCAN's step from its k-point to the true top, and the gap of 2.9 eV is HSE06's by our DFT code. These values leave out spin–orbit coupling, which narrows the ground state's gap by 0.05 eV.", "As the Fermi level rises through the gap, the defect's charge goes from 0 to −1. (0/−1) lies 0.52 eV above the valence-band top and 2.40 eV below the conduction-band bottom. No positive state was found to be stable in the gap (though the crossing (+1/0) lies only 0.07 eV inside the valence band).", "Counting from the valence-band top, the study from r²SCAN's energies, in the same gap, has (+1/−1) at 0.35 eV. Not all of that study's levels are settled.", "At a charge of −1, it has 4 S at 2.28 Å and 6 Cu at 2.72 Å, where Ta had 4 S at 2.31 Å and 6 Cu at 2.75 Å. At a charge of 0, with one unpaired electron, it has 4 S at 2.27 Å and 6 Cu at 2.72 Å, where Ta had 4 S at 2.31 Å and 6 Cu at 2.75 Å.", "At a charge of 0 a carrier has a wide orbital, which in so small a cell gains up to 0.13 eV too much by exchange with itself, so it may be bound that much less.", "HSE06 often makes so wide a gap too narrow, by a few tenths of an eV or, in the widest, by over 2 eV, so levels may lie further from one edge or both than is given, and one just inside the true gap may be missed."], "on_the_method": {"known_error": "Only two deep acceptors' levels were checked, which were 0.06 and 0.13 eV deeper than measured."}}, "run_times": {"this_property": ["Our DFT code, r²SCAN single point (8 atoms, 54 k-points): 5 s on 4 vCPUs (AMD EPYC 9R45).", "Our DFT code, HSE06 single point with band energies (8 atoms, 54 k-points, bands at 4 k-points): 18 s on 16 vCPUs (AMD EPYC).", "Our DFT code, r²SCAN single point with band energies (8 atoms, 108 k-points, bands at 4 k-points): 3 s on 4 vCPUs (AMD EPYC).", "Our DFT code, r²SCAN DFPT Γ-point phonons, permittivity and Born charges with their ground state (8 atoms, 5×5×5 k-mesh, further k-points of its own for the field's response): 19 s on 16 vCPUs (AMD EPYC).", "pydefect, finite-size charge corrections, 19 runs: 2 s each on 4 vCPUs, summing to 38 s.", "Its runs, timed or not, include those on the perfect crystal, and the semilocal search for the defect's structures."]}}